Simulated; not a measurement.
{"formula": "CsPb(CO3)F", "space_group": "P-6m2", "property": "surface energy and band edges", "of": {"face": "(1 0 -1 1)", "terminations": ["half a plane of Pb, with O at 0.20 Å beneath it as cut", "half a plane of Pb, with F at 1.71 Å beneath it as cut"]}, "method": {"name": "r²SCAN on a slab", "program": "dft"}, "notes": ["The cut leaves half of one plane on each side, and a face that ends in a whole plane can have very different values.", "The cut breaks 8.1 Cs–O (3.10 Å), 8.1 Pb–O (2.72 Å), 2.7 Cs–F (3.13 Å) and 2.7 Pb–F (2.49 Å) bonds per nm², for the two new faces together.", "The slab's two sides differ, so its energy and stress are their means, and any pair of numbers is in the order of the terminations.", "The slab is bare and stoichiometric. A learned potential (PET-OMat) chose its cut and starting positions, from which r²SCAN relaxed it, with its middle held.", "The values leave out spin–orbit coupling.", "The remaining notes are on the crystal's structure and ground state.", "The gap in r²SCAN is typically 20 to 30% too narrow, by our tests.", "With spin–orbit coupling a gap in r²SCAN is usually too narrow, so it needn't be nearer the real one than the gap without."], "caution": "Some of these results are doubtful; see the notes after them.", "structure": {"cell": {"a": 5.414, "c": 4.985}, "sites": [["Cs", "1a", 0, 0, 0], ["Pb", "1d", "1/3", "2/3", 0.5], ["C", "1f", "2/3", "1/3", 0.5], ["O", "3k", 0.8041, 0.1959, 0.5], ["F", "1c", "1/3", "2/3", 0]], "relaxed_in": "r²SCAN", "starting_structure": "a measured one from the Crystallography Open Database", "slab": {"atoms": 84, "thickness_A": 20.5, "surface_cell": {"a": 7.36, "b": 10.62, "gamma": 71.5}}}, "values": {"mean_surface_energy_J_per_m2": null, "ionisation_energy_eV": null, "electron_affinity_eV": null}, "ground_state": {"method": "r²SCAN", "program": "dft", "energy_above_hull_meV_per_atom": 0, "magnetic_order": "none"}, "notes_on_the_results": {"notes": ["More than 3.5 Å below the face, neighbouring atoms move 0.5 Å against each other as the slab relaxes, so it may no longer be a piece of this crystal. So its figures are unreliable, and none is given as a value."], "on_the_method": {"known_error": "None applies, since it gives no value."}}, "run_times": {"this_property": ["The learned potential PET-OMat, first guess at the structure, which DFT may not use (7 atoms): 10 s on 4 vCPUs (AMD EPYC).", "The learned potential PET-OMat, screening and relaxations of candidate slabs, 3 runs (at most 128 atoms): from 2.0 min (1 face) to 7.2 min (12 faces) on 16 vCPUs (AMD EPYC), summing to 12 min.", "r²SCAN single point, 14 runs: from 8 s (7 atoms, 80 k-points) to 91 s (35 atoms, 20 k-points, cell with vacuum) on 4 vCPUs, summing to 8.0 min.", "r²SCAN single point, 7 runs (cell with vacuum): from 11 s (28 atoms, 16 k-points) to 36 s (84 atoms, 6 k-points) on 16 vCPUs (AMD EPYC), summing to 2.6 min.", "r²SCAN relaxation in a fixed cell (21 atoms, 9 k-points, cell with vacuum, 5 steps): 34 s on 4 vCPUs (Intel Xeon).", "r²SCAN relaxation in a fixed cell, 8 runs (cell with vacuum): from 9 s (21 atoms, 12 k-points, 5 steps) to 1.8 min (84 atoms, 6 k-points, 9 steps) on 16 vCPUs, summing to 4.7 min.", "r²SCAN single point with band energies, 4 runs (cell with vacuum): from 22 s (35 atoms, 16 k-points, bands at 12 k-points) to 72 s (84 atoms, 6 k-points, bands at 17 k-points) on 16 vCPUs (AMD EPYC), summing to 2.9 min.", "r²SCAN single point with band energies, 2 runs (7 atoms, bands at 1 k-point): 8 s (4×4×4 k-mesh) and 8 s (80 k-points) on 4 vCPUs (Intel Xeon).", "HSE06 single point with band energies (7 atoms, 4×4×4 k-mesh, bands at 2 k-points): 13 s on 16 vCPUs (AMD EPYC).", "HSE06 single point, 3 runs (9 k-points, cell with vacuum): from 16 s (21 atoms) to 36 s (28 atoms) on 16 vCPUs (AMD EPYC), summing to 70 s.", "Together these used 6.8 vCPU-hours.", "These runs were for 5 cuts of its faces together."]}}